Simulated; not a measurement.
{"formula": "La4Pt2Au", "space_group": "I4_1/amd", "property": "relaxed structure and formation energy", "method": {"name": "r²SCAN", "program": "our DFT code", "known_error": "On alloys and other crystals with few anions or none in our tests, it missed measured formation enthalpies by 0.05 eV per atom and volumes by 1.5% on average. Its competing phases and elements may have used any of our builds. Put on one zero, their energies agreed within 0.13 meV per atom in nine of ten, but about one magnetic run in fifty ended in another state."}, "notes": ["A learned potential took the relaxation's first steps, and DFT finished it. No distortion of lower symmetry was looked for, except any that an order of spins or orbitals brings, so the crystal may be unstable against one.", "The values with spin–orbit coupling rest on a further run, with no atom moved. All the others leave it out. In our tests on six compounds, our DFT code and VASP differed by 0.01 eV per atom on average in the coupling's effect on the formation energy.", "The hull is built from a list of measured and predicted phases of these elements, in the same method. Most of those were relaxed by a learned potential and then loosely by DFT, which in a few left the potential's cell as it was.", "In our tests the cohesive energies of 22 transition metals missed by 0.4 eV per atom on average, and a compound carries its elements' errors in proportion.", "The states at the Fermi level are averaged over about 0.1 eV.", "The formation energy is relative to double hcp La, fcc Pt and fcc Au.", "Our list of phases has no other structure of this formula, so none was compared."], "structure": {"origin_choice": 2, "cell": {"a": 9.512, "c": 9.522}, "sites": [["La", "16h", 0, 0.0606, 0.7043], ["Pt", "8c", 0, 0, 0], ["Au", "4b", 0, 0.25, 0.375]], "relaxed_in": "r²SCAN", "before_relaxation": {"source": "a calculated one from the Alexandria database", "space_group": "I4_1/amd", "origin_choice": 2, "cell": {"a": 9.542, "c": 9.53}, "sites": [["La", "16h", 0, 0.0616, 0.7037], ["Pt", "8c", 0, 0, 0], ["Au", "4b", 0, 0.25, 0.375]]}}, "values": {"formation_energy_eV_per_atom": -0.937, "energy_above_hull_meV_per_atom": 80, "cohesive_energy_eV_per_atom": 5.3, "band_gap_eV": 0.0, "states_at_fermi_level_per_eV_per_atom": 1.09, "unenhanced_sommerfeld_coefficient_mJ_per_K2_per_mol_of_atoms": 2.57, "density_g_per_cm3": 8.81, "volume_Å3_per_atom": 30.77, "magnetic_order": "none", "formation_energy_with_spin_orbit_eV_per_atom": -0.926, "band_gap_with_spin_orbit_eV": 0.0, "states_at_fermi_level_with_spin_orbit_per_eV_per_atom": 1.0, "dimensions_of_bonding": 3, "is_polar": false, "nearest_neighbours_Å": {"La–Pt": 2.87, "La–Au": 3.05}, "neighbours": {"La": "3 Pt (1 at 2.87 and 2 at 3.02 Å), 2 Au at 3.05 and 3.62 Å and 1 La at 3.60 Å", "Pt": "6 La (2 at 2.87 and 4 at 3.02 Å) [octahedron, angles 73 to 107°]", "Au": "8 La (4 at 3.05 and 4 at 3.62 Å)"}, "lowest_mixture_of_other_formulas": [{"formula": "La4Pt3", "space_group": "R-3c", "share_of_atoms": 0.556, "formation_energy_eV_per_atom": -1.126, "structure_is_from": "Alexandria"}, {"formula": "LaAu", "space_group": "Cmcm", "share_of_atoms": 0.286, "formation_energy_eV_per_atom": -0.9, "structure_is_from": "the Materials Project"}, {"formula": "La7Pt3", "space_group": "P6_3mc", "share_of_atoms": 0.159, "formation_energy_eV_per_atom": -0.844, "structure_is_from": "the Materials Project"}], "energy_above_that_mixture_meV_per_atom": 80}, "notes_on_the_results": {"notes": ["No lower state came from starting with parallel or opposed spins."]}, "run_times": {"relaxation_and_ground_state": ["The learned potential PET-MAD, first guess at the structure, which DFT may not use (14 atoms): 15 s on 4 vCPUs (Intel Xeon).", "Our DFT code, r²SCAN single point, 13 runs (14 atoms): from 10 s (72 k-points, light settings) to 67 s (72 k-points, spin-polarised, light settings) on 4 vCPUs, summing to 6.5 min.", "Our DFT code, r²SCAN single point, 3 runs (14 atoms, 72 k-points, spin-polarised, light settings): 14 to 19 s each on 16 vCPUs (Intel Xeon), summing to 51 s.", "Our DFT code, r²SCAN relaxation (14 atoms, 5×5×5 k-mesh, 5 steps): 28 s on 16 vCPUs (Intel Xeon).", "Our DFT code, r²SCAN single point with band energies (14 atoms, 5×5×5 k-mesh, bands at 59 k-points): 15 s on 16 vCPUs (Intel Xeon).", "Our DFT code, r²SCAN single point with density of states (14 atoms, 45 k-points, 360-point k-mesh for the density of states): 19 s on 16 vCPUs (Intel Xeon).", "Our DFT code, r²SCAN+SOC single point with density of states (14 atoms, 45 k-points, 360-point k-mesh for the density of states): 45 s on 16 vCPUs (Intel Xeon).", "Together these used 69 vCPU-minutes."]}}